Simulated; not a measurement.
{"formula": "MgSbS2Cl", "space_group": "C2/m", "property": "Bader charges", "method": {"name": "r²SCAN+rVV10, with Bader's analysis of the density", "program": "our DFT code", "known_error": "In our tests on over 100 crystals, our DFT code's and VASP's mean charges of an element differed by 0.01 e in the median, and by about 0.3 e at most, in perchlorates, where our DFT code's match a calculation with all the electrons."}, "notes": ["A Bader charge is not an oxidation state: in a salt it's usually smaller, and in an alloy it also counts how the atoms share the space.", "Our own script averages the atoms' charges, and gives any maximum of the density on a bond between two like atoms of a non-metal or metalloid to those atoms.", "The values leave out spin–orbit coupling.", "The remaining notes are on the crystal's structure and ground state.", "The gap in r²SCAN+rVV10 is typically 20 to 30% too narrow, by our tests."], "caution": "The crystal's structure or ground state is in some doubt; see the notes after the results.", "values": {"mean_charges_e": {"Mg": 1.71, "Sb": 1.34, "S": -1.1, "Cl": -0.85}, "mean_basin_volumes_Å3": {"Mg": 5.6, "Sb": 21.8, "S": 26.8, "Cl": 30.4}}, "structure": {"cell": {"a": 12.424, "b": 3.771, "c": 9.511, "beta": 89.71}, "sites": [["Mg", "2a", 0, 0, 0], ["Mg", "2c", 0, 0, 0.5], ["Sb", "4i", 0.2878, 0, 0.1959], ["S", "4i", 0.0756, 0, 0.7536], ["S", "4i", 0.3607, 0, 0.952], ["Cl", "4i", 0.3746, 0, 0.565]], "relaxed_in": "r²SCAN+rVV10", "starting_structure": "a calculated one, made by putting other elements into a structure from the Materials Project or the Crystallography Open Database and relaxing it with the learned potential PET-OMat"}, "ground_state": {"method": "r²SCAN+rVV10", "program": "our DFT code", "energy_above_hull_meV_per_atom": 7, "magnetic_order": "none"}, "notes_on_the_results": {"notes": ["The remaining notes are on the crystal's structure and ground state.", "The crystal lies 7 meV per atom above another structure of this formula, one built by analogy with a form of CdSbS₂Cl, in space group Pnma."]}, "run_times": {"this_property": ["Our DFT code, r²SCAN+rVV10 single point with Bader charges (10 atoms, 160 k-points): 20 s on 4 vCPUs (AMD EPYC)."]}}